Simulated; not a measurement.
{"title": "Dissociative adsorption, on bare Al(111): H₂O dissociates at a bond to H", "sort": "dissociative adsorption", "process": "Steps of this sort occur in chemical vapour and atomic layer deposition. These molecules and this surface are one of many combinations that were calculated for comparison, and need not be a working process.", "equation": "H₂O → OH* + H*", "notation": "A star marks what is bound to the surface.", "surface": "bare Al(111)", "molecules": ["H₂O, water"], "series": [{"series": "on several surfaces: H₂O dissociates at a bond to H", "what_changes": "the surface", "here": "bare Al(111)"}, {"series": "on bare Al(111): HY dissociates at a bond to H", "what_changes": "the molecule HY", "here": "H₂O"}], "method": {"slab": "The slab was cut from the bulk crystal, with 4 atomic layers. The lowest 2 are held at the bulk's places. The cell has r²SCAN+rVV10's own lattice constants. For this record DFT relaxed all but the 32 held atoms of the slab's 64 (Al₆₄), in a periodic cell of 11.28 by 11.28 Å at 120° (1.10 nm²) that is 22.5 Å high.", "dft": "Plane-wave PAW DFT in our DFT code, with a cutoff of 540 eV (around which the plane waves fade out), a 3×3 mesh of k-points centred on Γ, Gaussian smearing of 0.2 eV and a dipole correction. Each gas is one molecule in a box, at the same cutoff. Structures were converged on r²SCAN+rVV10's own forces, to 0.03 eV/Å unless a doubt says otherwise, by our optimiser, in which a learned potential only chooses the next point. Each energy is then a single point with a search for lower electronic states, magnetic ones included. The values in rev-vdW-DF2 and RPBE are such single points on r²SCAN+rVV10's structures, and not those methods' own minima or saddles. RPBE has no dispersion term, so can put a state that dispersion binds, as it does a large adsorbed molecule, far too high.", "search": "Paths were searched with the potential PET-MAD (PET-MAD-S 1.6, learned from r²SCAN without spin), with D3(BJ) added. From 2 choices of reacting atoms it relaxed 199 poses with the bonds half made, tried to climb from 11 of them to saddles, and drove the bonds from 20 other starts, and found 31 paths, repeats included. The choices were of these sorts: over one Al atom; with the molecule's H brought to an Al atom bonded to nine Al, and its O to an Al atom bonded to nine Al. A second learned potential made 131 further searches for saddles and relaxed 200 poses of the adsorbed gas. The path that is given began as the second potential's proposal. 5 of the lowest paths were then tried in DFT. The record gives one that runs downhill from the gas if there is one, and otherwise the lowest, preferring those without side reactions. Each saddle has a negative curvature in DFT, and was followed down on both sides. A lower path, or another reaction altogether, may exist. Any barrier between the gas and the path's start wasn't searched for in DFT.", "zero_point_terms": "They are harmonic, from the vibrations of 4 atoms at and around the reacting bonds, with all the others held. Each is for r²SCAN+rVV10's own states, and needn't suit a method whose value is between others.", "warnings": "The optimiser's points go through the program's interface for dynamics, which can warn of a trajectory's energy whenever the search jumps to an unrelated structure. A real change of electronic state at a given structure shows against its single point, and is then listed as a doubt."}, "known_errors": ["This sort of step missed our check against measurements. Against 10 barriers from the gas to the dissociation of H₂, CH₄ and NH₃ on elemental metals, derived from experiments, r²SCAN+rVV10 was off by 0.34 eV on average (55% of their mean size), and too low in 9. Of 24 differences over 0.3 eV between those cases, r²SCAN+rVV10 had the right sign in 24, and was off by 0.26 eV (35%) on average. Most of the references are for a rigid face, where ours relaxes. That of H₂ on Ru is on the way in from the gas, where ours is a later saddle. No precursor was checked.", "In 97 random steps of this kind, searched with one potential, a second search with twice the tries found a path more than 0.1 eV lower, or one with no barrier, in 16, where barriers averaged 0.9 eV. Three slower ones hadn't ended, and neither search can find a mechanism that wasn't among its routes.", "On our structures, mostly of non-metals, VASP's single points repeated 133 of r²SCAN+rVV10's barriers to 0.008 eV on average (1% of their mean size), and 159 reaction energies to 0.012 eV (1%). A finer k-mesh moved such values by under 0.01 eV on average (under 1%), and by 0.17 eV at most.", "Energies are electronic ones, extrapolated to no smearing, with no zero-point, thermal or entropy terms and no spin–orbit coupling. They hold for this slab and coverage, and the slab's size wasn't varied for this case."], "reacting_bonds": {"site_and_mechanism": "over one Al atom (as the search began, since a pair that it drew together doesn't meet on the path)", "bonds_to_break": ["H66–O65"], "pairs_that_the_search_drew_together": ["H66–Al51", "O65–Al51"]}, "outcome": "One saddle was found on the path.", "values": [{"quantity": "barrier", "definition": "The energy of the saddle less that of the path's start.", "eV": {"r²SCAN+rVV10": 0.69, "rev-vdW-DF2": 0.63, "RPBE": 0.74}, "agreement": "The slab's 2 methods with dispersion span 0.06 eV, or 9% of r²SCAN+rVV10's value.", "zero_point_term_to_add_eV": {"r²SCAN+rVV10": -0.2}}, {"quantity": "saddle's energy from the gas", "definition": "The energy of the saddle less that of the reactants apart. It's negative where the saddle lies below the gas's level.", "eV": {"r²SCAN+rVV10": 0.27, "rev-vdW-DF2": 0.26, "RPBE": 0.68}, "agreement": "The slab's 2 methods with dispersion agree on the sign, and span 0.01 eV, or 4% of r²SCAN+rVV10's value. RPBE, without dispersion, has the same sign as r²SCAN+rVV10.", "zero_point_term_to_add_eV": {"r²SCAN+rVV10": -0.13}}, {"quantity": "reverse barrier", "definition": "The energy of the saddle less that of the path's end.", "eV": {"r²SCAN+rVV10": 0.88, "rev-vdW-DF2": 0.86, "RPBE": 0.83}, "agreement": "The slab's 2 methods with dispersion span 0.02 eV, or 2% of r²SCAN+rVV10's value.", "zero_point_term_to_add_eV": {"r²SCAN+rVV10": -0.04}}, {"quantity": "adsorption energy", "definition": "The energy of the path's start less that of the reactants apart. It's negative where the gas binds, before it reacts. Only places near the reacting sites were searched.", "eV": {"r²SCAN+rVV10": -0.42, "rev-vdW-DF2": -0.37, "RPBE": -0.06}, "agreement": "The slab's 2 methods with dispersion agree on the sign, and span 0.05 eV, or 12% of r²SCAN+rVV10's value. RPBE, without dispersion, has the same sign as r²SCAN+rVV10.", "zero_point_term_to_add_eV": {"r²SCAN+rVV10": 0.07}}, {"quantity": "reaction energy", "definition": "The energy of the path's end less that of the reactants apart. It's negative where the step releases energy. The product is the minimum in which this path ends, and may not be the lowest.", "eV": {"r²SCAN+rVV10": -0.61, "rev-vdW-DF2": -0.6, "RPBE": -0.15}, "agreement": "The slab's 2 methods with dispersion agree on the sign, and span 0.01 eV, or 2% of r²SCAN+rVV10's value. RPBE, without dispersion, has the same sign as r²SCAN+rVV10.", "zero_point_term_to_add_eV": {"r²SCAN+rVV10": -0.09}}, {"quantity": "reaction energy to the lowest product found", "definition": "The same equation's energy, to the lowest product of a separate search over sites and conformers, which a learned potential proposed and DFT relaxed. No path to that product was calculated. This case's series take this value. Its route or site, before it relaxed: with the molecule's H brought to an Al atom bonded to nine Al, and its O to an Al atom bonded to nine Al. In it Al51 is bonded to H66, Al62, Al50, Al34, Al63, Al55, Al39 and Al35; O65 is bonded to H67, Al56 and Al52; H66 is bonded to Al51.", "eV": {"r²SCAN+rVV10": -0.98, "rev-vdW-DF2": -0.93, "RPBE": -0.33}, "agreement": "The slab's 2 methods with dispersion agree on the sign, and span 0.05 eV, or 5% of r²SCAN+rVV10's value. RPBE, without dispersion, has the same sign as r²SCAN+rVV10."}], "rate_constants": {"about": "log₁₀ of rates in s⁻¹ over one saddle at one site, by harmonic transition-state theory. Each takes its method's energies, and r²SCAN+rVV10's quantum vibrations of the atoms that the zero-point terms cover, with those under 50 cm⁻¹ raised to that. The spread is that of the methods with dispersion. It isn't the whole error, since tunnelling, other paths, anharmonic motion and the other atoms' entropy are left out. None is given where a barrier is too low for the theory, or from a molecule that the method binds by under 3kT. They haven't been checked against measurements, and aren't rates of growth or etching.", "tables": [{"of": "From the gas over the saddle. It's for a free site and an ideal gas at 1 Torr, and holds while adsorbed molecules mostly desorb again. None is given where they would mostly fill the site.", "rates": [{"celsius": 100, "log10_per_second": {"r²SCAN+rVV10": 0.6, "rev-vdW-DF2": 0.7, "RPBE": -5.0}, "spread_in_decades": 0.1}, {"celsius": 200, "log10_per_second": {"r²SCAN+rVV10": 1.0, "rev-vdW-DF2": 1.1, "RPBE": -3.4}, "spread_in_decades": 0.1}, {"celsius": 300, "log10_per_second": {"r²SCAN+rVV10": 1.3, "rev-vdW-DF2": 1.4, "RPBE": -2.4}, "spread_in_decades": 0.1}, {"celsius": 400, "log10_per_second": {"r²SCAN+rVV10": 1.5, "rev-vdW-DF2": 1.6, "RPBE": -1.6}, "spread_in_decades": 0.1}]}, {"of": "From the path's start over the saddle. The molecule can desorb instead, so this doesn't rank gases by how readily they react.", "rates": [{"celsius": 100, "log10_per_second": {"r²SCAN+rVV10": 5.4, "rev-vdW-DF2": 6.2, "RPBE": null}, "spread_in_decades": 0.8}, {"celsius": 200, "log10_per_second": {"r²SCAN+rVV10": 6.8, "rev-vdW-DF2": 7.4, "RPBE": null}, "spread_in_decades": 0.6}, {"celsius": 300, "log10_per_second": {"r²SCAN+rVV10": 7.7, "rev-vdW-DF2": 8.2, "RPBE": null}, "spread_in_decades": 0.5}, {"celsius": 400, "log10_per_second": {"r²SCAN+rVV10": 8.4, "rev-vdW-DF2": 8.8, "RPBE": null}, "spread_in_decades": 0.4}]}, {"of": "Backwards from the path's end over the saddle.", "rates": [{"celsius": 100, "log10_per_second": {"r²SCAN+rVV10": 0.9, "rev-vdW-DF2": 1.3, "RPBE": 1.6}, "spread_in_decades": 0.4}, {"celsius": 200, "log10_per_second": {"r²SCAN+rVV10": 3.4, "rev-vdW-DF2": 3.7, "RPBE": 3.9}, "spread_in_decades": 0.3}, {"celsius": 300, "log10_per_second": {"r²SCAN+rVV10": 5.0, "rev-vdW-DF2": 5.2, "RPBE": 5.4}, "spread_in_decades": 0.2}, {"celsius": 400, "log10_per_second": {"r²SCAN+rVV10": 6.1, "rev-vdW-DF2": 6.3, "RPBE": 6.5}, "spread_in_decades": 0.2}]}]}, "states": {"about": "All of these are r²SCAN+rVV10's, unless a key names another method. An atom's number is its place in the cell, and a bonded neighbour is any atom within about 1.3 times the sum of the covalent radii, which at a saddle can be a mere contact. Energies count from the surface before the step, with any arriving gas far away. An imaginary wavenumber is from DFT's curvature along a direction that the optimiser's model gave, so its size is a lower limit. Stiff vibrations are the harmonic ones above 1300 cm⁻¹, of the atoms around the reacting bonds alone. Bader's charges are left out where their basins were doubtful, and on a slab with covalent bonds between like atoms, where their signs can mislead. Löwdin's are on another scale, and are too positive by the electrons that their orbitals miss, as their mean shows. Where a molecule has no bound empty level, its LUMO is a state of its box. The dipole is the whole cell's, and is positive where its positive end is on top.", "in_order": [{"state": "the surface before the step", "is": "a minimum", "bonded_neighbours_Å": {"Al51": "9 Al at 2.82 to 2.83"}, "loewdin_charges_e": {"Al51": 0.05, "mean of all atoms": 0.05}, "work_function_eV": 4.14, "dipole_e_Å": 0.0}, {"state": "the arriving gas", "is": "a molecule of H₂O", "lengths_Å": {"H66–O65": 0.96}, "stiff_vibrations_per_cm": [1642, 3811, 3913], "bonded_neighbours_Å": {"O65": "H66 0.96, H67 0.96", "H66": "O65 0.96"}, "bader_charges_e": {"O65": -1.13, "H66": 0.57}, "loewdin_charges_e": {"O65": -0.73, "H66": 0.43, "mean of all atoms": 0.04}, "homo_lumo_gap_eV": {"r²SCAN+rVV10": 7.22}}, {"state": "the path's start", "is": "a minimum", "energy_eV": -0.42, "lengths_Å": {"H66–O65": 0.97, "H66–Al51": 3.32, "O65–Al51": 3.63}, "stiff_vibrations_per_cm": [1586, 3627, 3723], "bonded_neighbours_Å": {"Al51": "9 Al at 2.81 to 2.84", "O65": "H67 0.97, H66 0.97, Al52 2.10", "H66": "O65 0.97"}, "loewdin_charges_e": {"Al51": -0.01, "O65": -0.61, "H66": 0.44, "mean of all atoms": 0.05}, "work_function_eV": 3.6, "dipole_e_Å": 0.34, "other_bonds_since_the_reactants": "Al52–O65 formed"}, {"state": "the saddle", "is": "a saddle", "energy_eV": 0.27, "lengths_Å": {"H66–O65": 1.36, "H66–Al51": 2.16, "O65–Al51": 3.16}, "imaginary_wavenumber_per_cm": 1354, "stiff_vibrations_per_cm": [3747], "bonded_neighbours_Å": {"Al51": "9 Al at 2.78 to 2.99", "O65": "H67 0.97, Al52 1.86", "H66": "none"}, "loewdin_charges_e": {"Al51": 0.05, "O65": -0.69, "H66": 0.18, "mean of all atoms": 0.05}, "work_function_eV": 4.0, "dipole_e_Å": 0.09, "other_bonds_since_the_reactants": "Al52–O65 formed"}, {"state": "the path's end", "is": "a minimum", "energy_eV": -0.61, "lengths_Å": {"H66–O65": 2.56, "H66–Al51": 1.82, "O65–Al51": 3.8}, "stiff_vibrations_per_cm": [3872], "bonded_neighbours_Å": {"Al51": "H66 1.82, 9 Al at 2.76 to 3.01", "O65": "H67 0.96, Al52 1.74", "H66": "Al56 1.81, Al51 1.82, Al52 2.00"}, "loewdin_charges_e": {"Al51": 0.14, "O65": -0.8, "H66": -0.12, "mean of all atoms": 0.05}, "work_function_eV": 4.19, "dipole_e_Å": -0.04, "other_bonds_since_the_reactants": "Al52–O65, Al52–H66 and Al56–H66 formed"}]}, "structures": {"about": "Positions in Å of the reacting groups and the atoms that hold them, with the vacuum along +z. The slab is periodic in its plane, so two bonded atoms may be printed a cell apart. The minima and saddles are r²SCAN+rVV10's.", "the path's start": "Al51 2.83 1.62 12.90; Al52 1.40 4.06 13.09; Al56 4.24 4.07 12.89; O65 1.45 4.09 15.18; H66 2.26 3.64 15.47; H67 1.53 5.01 15.47", "the saddle": "Al51 2.87 1.62 12.91; Al52 1.28 4.14 13.12; Al56 4.26 4.03 12.93; O65 1.73 3.81 14.89; H66 2.82 3.32 14.26; H67 2.01 4.57 15.42", "the path's end": "Al51 2.82 1.55 12.87; Al52 1.32 4.11 13.36; Al56 4.30 4.11 12.88; O65 1.08 4.11 15.08; H66 3.03 3.14 13.74; H67 1.75 4.38 15.70"}, "run_times": ["search for the step's paths with the learned potential PET-MAD and D3(BJ) (67 atoms): 912 s on 16 vCPUs (AMD EPYC).", "first guesses at the step's saddles with the learned potential PET-MAD and D3(BJ) (67 atoms): 126 s on 16 vCPUs (Intel Xeon).", "searches for saddles and their ends with a learned potential, and not DFT, 3 runs (67 atoms): 2 to 76 s each on one shared H100.", "turning groups about their bonds, with no energies: 2 s on 4 vCPUs (AMD EPYC).", "relaxations with a learned potential, and not DFT, 2 runs (67 atoms): 9 to 23 s each on one shared H100.", "checks of the proposed structures with the learned potential PET-MAD and D3(BJ), 2 runs (67 atoms): 19 to 62 s each on 8 vCPUs (AMD EPYC, Intel Xeon).", "r²SCAN+rVV10 relaxation in our DFT code, with the learned potential PET-MAD choosing the steps, 7 runs (64 to 67 atoms): 40 to 110 s each on 16 vCPUs (AMD EPYC, Intel Xeon).", "r²SCAN+rVV10 single point in our DFT code, with a search for lower electronic states, 10 runs (64 to 67 atoms): 108 to 384 s each on 16 vCPUs (AMD EPYC, Intel Xeon).", "r²SCAN+rVV10 relaxation of a molecule in our DFT code, with the learned potential PET-MAD choosing the steps (3 atoms): 12 s on 8 vCPUs (AMD EPYC).", "r²SCAN+rVV10 single point of a molecule in our DFT code, with a search for lower electronic states (3 atoms): 15 s on 8 vCPUs (AMD EPYC).", "r²SCAN+rVV10 search for saddles and their ends in our DFT code, with the learned potential PET-MAD choosing the steps (67 atoms): 1,042 s on 16 vCPUs (AMD EPYC).", "search for the lowest product with the learned potential PET-MAD and D3(BJ) (67 atoms): 336 s on 16 vCPUs (AMD EPYC).", "rev-vdW-DF2 single point in our DFT code, with a search for lower electronic states, 2 runs (64 to 67 atoms): 109 to 131 s each on 16 vCPUs (AMD EPYC, Intel Xeon).", "RPBE single point in our DFT code, with a search for lower electronic states, 2 runs (64 to 67 atoms): 57 to 80 s each on 16 vCPUs (AMD EPYC).", "rev-vdW-DF2 single point of a molecule in our DFT code, with a search for lower electronic states (3 atoms): 11 s on 8 vCPUs (AMD EPYC).", "RPBE single point of a molecule in our DFT code, with a search for lower electronic states (3 atoms): 6 s on 8 vCPUs (AMD EPYC).", "rev-vdW-DF2 single points on 3 structures in our DFT code, with a search for lower electronic states (67 atoms): 347 s on 16 vCPUs (Intel Xeon).", "RPBE single points on 3 structures in our DFT code, with a search for lower electronic states (67 atoms): 546 s on 16 vCPUs (Intel Xeon).", "r²SCAN+rVV10 force constants by finite differences in our DFT code, 4 runs (64 to 67 atoms): 77 to 262 s each on 16 vCPUs (AMD EPYC, Intel Xeon).", "r²SCAN+rVV10 force constants by finite differences in our DFT code (3 atoms): 35 s on 8 vCPUs (AMD EPYC)."]}